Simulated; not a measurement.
{"formula": "LaNiAsN", "space_group": "P4/nmm", "property": "electric field gradients and quadrupole couplings", "method": {"name": "r²SCAN", "program": "our DFT code", "known_error": "In our tests on 74 crystals, 83 quadrupole couplings of various elements lay typically 10% from the measured ones, and within 25% four times in five, though small ones can be far off."}, "notes": ["The gradients are for atoms at rest. Vzz is the tensor's principal value of largest size. A coupling is the size of eQVzz/h, for the isotope's tabulated quadrupole moment Q (Stone, IAEA, INDC(NDS)-0833, 2021).", "The gradient at Ni is less sure than the known error says. In our repeats of gradients over 0.3 × 10²¹ V/m² that passed our other checks, our DFT code's and VASP's sizes differed by over a quarter at 17 of 48 sites of Ni and 12 of 44 of Ir, against 4% of all others."], "caution": "Some of these results are doubtful; see the notes after them.", "values": {"sites": {"La": {"Vzz_1e21_V_per_m2": -6.85, "asymmetry": 0.0, "isotope": "139La", "quadrupole_coupling_size_MHz": 34.1, "highest_NQR_line_MHz": 7.31}, "Ni": {"Vzz_1e21_V_per_m2": 0.77, "asymmetry": 0.0, "isotope": "61Ni", "quadrupole_coupling_size_MHz": 3.0, "highest_NQR_line_MHz": 1.5}, "As": {"Vzz_1e21_V_per_m2": 15.8, "asymmetry": 0.0, "Vzz_axis": "along c (towards a neighbouring N)", "isotope": "75As", "quadrupole_coupling_size_MHz": 119, "highest_NQR_line_MHz": 59.6}, "N": {"Vzz_1e21_V_per_m2": 3.99, "asymmetry": 0.0, "isotope": "14N", "quadrupole_coupling_size_MHz": 1.97, "highest_NQR_line_MHz": 1.48}}}, "structure": {"origin_choice": 2, "cell": {"a": 3.898, "c": 8.399}, "sites": [["La", "2c", 0.25, 0.25, 0.3392], ["Ni", "2a", 0.75, 0.25, 0], ["As", "2c", 0.25, 0.25, 0.8532], ["N", "2c", 0.25, 0.25, 0.6263]], "relaxed_in": "r²SCAN", "starting_structure": "a calculated one from the Alexandria database"}, "ground_state": {"method": "r²SCAN", "program": "our DFT code", "energy_above_hull_meV_per_atom": 0, "magnetic_order": "none"}, "notes_on_the_results": {"notes": ["By Löwdin's projections, As's p orbital along the axis of Vzz holds 0.93 electrons, and the two across it 1.30 each on average. These counts move charge from anions to cations, so they compare only between sites with like neighbours, and to about 0.03 electron. In our tests such counts followed large changes of a gradient, but not always those of about 10%.", "At La, Ni and N, a coarser mesh of k-points may change the gradient by up to a quarter, or by 0.04 × 10²¹ V/m² where it is small."]}, "run_times": {"this_property": ["Our DFT code, r²SCAN single point with electric field gradients (8 atoms, 3,072 k-points): 16 s on 16 vCPUs (AMD EPYC).", "Our DFT code, r²SCAN single point with electric field gradients (8 atoms, 1,440 k-points): 27 s on 4 vCPUs (AMD EPYC).", "Our DFT code, r²SCAN single point (8 atoms, 648 k-points): 22 s on 4 vCPUs (AMD EPYC).", "Together these used 7.5 vCPU-minutes."]}}